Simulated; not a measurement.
{"formula": "Na2Sb2(C2O4)F6", "space_group": "C2/c", "property": "elastic stiffness", "method": {"name": "r²SCAN, from the stresses under strains of about 1% with the atoms relaxed, at 0 K", "program": "dft", "known_error": "In our tests of r²SCAN on semiconductors and insulators without moments, the bulk modulus was typically 6% from the measured one (167 crystals), and the shear modulus 4%, mostly too high (57)."}, "notes": ["The constants are the independent ones, in Voigt's notation, with x along a and y in the plane of a and b.", "The first three moduli are a polycrystal's, as Hill's means of Reuss's and Voigt's bounds, and they give the sound speeds and the Debye temperature. The hydrostatic bulk modulus is a single crystal's, in the limit of zero pressure. The minimum conductivity is Cahill's estimate of what vibrations alone would carry in the same solid fully disordered, at high temperature, and isn't the crystal's.", "An elastically stable crystal can still have unstable vibrations.", "The values leave out spin–orbit coupling.", "The remaining notes are on the crystal's structure and ground state.", "The gap in r²SCAN is typically 20 to 30% too narrow, by our tests."], "structure": {"cell": {"a": 17.191, "b": 6.349, "c": 8.217, "beta": 97.93}, "sites": [["Na", "8f", 0.2094, 0.1151, 0.3225], ["Sb", "8f", 0.1055, 0.3772, 0.8901], ["C", "8f", 0.0322, 0.0729, 0.4719], ["O", "8f", 0.0288, 0.2641, 0.5045], ["O", "8f", 0.0833, 0.0131, 0.897], ["F", "8f", 0.1335, 0.3079, 0.1223], ["F", "8f", 0.1925, 0.411, 0.4564], ["F", "8f", 0.1966, 0.2338, 0.8116]], "relaxed_in": "r²SCAN", "starting_structure": "a measured one from the Crystallography Open Database"}, "values": {"bulk_modulus_GPa": 27.9, "shear_modulus_GPa": 15.5, "young_modulus_GPa": 39.3, "poisson_ratio": 0.27, "elastically_stable": true, "elastic_constants_GPa": {"C11": 69.6, "C12": 26.0, "C13": 14.6, "C22": 63.9, "C23": 14.0, "C33": 33.8, "C44": 11.9, "C55": 16.2, "C66": 22.6, "C15": -14.9, "C25": -10.9, "C35": 1.5, "C46": -6.6}, "density_g_per_cm3": 3.68, "hydrostatic_bulk_modulus_GPa": 25.2, "bulk_modulus_bounds_GPa": [25.2, 30.7], "shear_modulus_bounds_GPa": [13.4, 17.7], "universal_anisotropy_index": 1.8, "bulk_over_shear_modulus": 1.8, "young_moduli_along_x_y_z_GPa": [46.7, 48.3, 27.0], "linear_compressibilities_along_x_y_z_per_TPa": [9.13, 9.49, 21.1], "longitudinal_sound_speed_km_per_s": 3.64, "transverse_sound_speed_km_per_s": 2.06, "mean_sound_speed_km_per_s": 2.29, "debye_temperature_K": 283, "minimum_lattice_thermal_conductivity_W_per_m_K": 0.75}, "ground_state": {"method": "r²SCAN", "program": "dft", "energy_above_hull_meV_per_atom": 29, "magnetic_order": "none"}, "run_times": {"this_property": ["r²SCAN relaxation in a fixed cell for the elastic constants, 9 runs (32 atoms, 50 k-points): from 19 s (4 steps) to 64 s (8 steps) on 16 vCPUs, summing to 5.7 min."]}}